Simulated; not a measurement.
{"material": "amorphous BaO on 4H-SiC", "family": "amorphous insulators on GaN and silicon carbide", "design": {"channel": "4H-SiC", "host": "Ba", "guest": null, "share": 0.5, "nitrogen": 0}, "what": "one periodic stack of amorphous BaO and 4H-SiC(0001), with two interfaces", "formula": "Ba41C120H24O53Si120", "method": "Quenched from the melt with the learned potential PET-MAD, and partly relaxed in r²SCAN with the channel's inner planes held. The barriers use this stack's line-up, HSE06 edges for the channel, and dielectric-dependent PBE0 edges for the vibrating glass. The channel is two mirrored halves, whose backs are capped with hydrogen and face each other across a gap.", "check_against_measurements": {"summary": "Barriers for holes were compared with 18 photoemission values from three groups, mostly of simple oxides on GaN. A change of insulator within one group's values was 0.63 eV off, against 1.03 eV for predicting no change, but among the metal oxides alone it was hardly better than predicting no change. Barriers for electrons failed the same check (1.6 eV off, no better than no change), and oxynitrides, the interface's own dipole and the other properties are unchecked.", "properties": {"barrier for holes": {"bar": "missed, with an error in a change of 0.63 eV, where 0.5 was allowed and predicting no change gives 1.03", "least_change_taken_as_resolved": "0.65 eV"}}, "failed": {"barrier for electrons": "an error in a change of 1.63 eV, against a bar of 0.50 and 1.60 for predicting no change"}}, "known_limit": "Against 12 measured cases on GaN and SiC, ten of this method's conduction edges were within about 0.8 eV, as often high as low. MgO's was about 3 eV too low, and that of an oxide of Al and Ti 1.5 eV too high. So a change in the barrier for electrons between insulators was no better than predicting none.", "caveats": ["By our own rule, a cell is partly crystallised if its cations' strongest Bragg peak is over half a perfect crystal's. Glassy ones have 0.15 to 0.4 of it, and some lie between.", "The hybrid's gaps of these glasses can miss those of real films by about 2 eV either way. Silica's is 9.9 eV against a measured 8.9 (Afanas'ev and Stesmans, 2000), and MgO's barriers on GaN are 2.3 eV for holes and 0.1 for electrons, against a measured 1.2 and 2.8 (Supardan and colleagues, 2019)."], "quench_ps": 13.8, "partly_crystallised": false, "strongest_bragg_peak_of_the_cations": 0.479, "barriers_ev": {"electrons": -0.408, "holes": 0.967}, "r2scan_gap_at_one_k_point_ev": 1.302, "largest_force_left_ev_angstrom": 0.224, "structure_from_learned_potential": {"lattice_angstrom": [[9.228, 5.328, 0.0], [-9.228, 5.328, 0.0], [0.0, 0.0, 54.89]], "sites_fractional": [["Si", 0.0033, 0.5115, 0.5005], ["Si", 0.1674, 0.8376, 0.4912], ["Si", 0.0023, 0.0067, 0.5012], ["Si", 0.1603, 0.3391, 0.501], ["Si", 0.3358, 0.6682, 0.4903], ["Si", 0.3325, 0.1666, 0.5012], ["Si", 0.4965, 0.4983, 0.5009], ["Si", 0.6648, 0.8292, 0.5002], ["Si", 0.4891, 0.9879, 0.5006], ["Si", 0.6674, 0.3347, 0.502], ["Si", 0.8317, 0.6673, 0.501], ["Si", 0.828, 0.1648, 0.5012], ["C", 0.169, 0.6704, 0.4862], ["C", 0.334, 0.003, 0.487], ["C", 0.1674, 0.1724, 0.4891], ["C", 0.3307, 0.4987, 0.4875], ["C", 0.5024, 0.8341, 0.4865], ["C", 0.4992, 0.333, 0.4892], ["C", 0.6647, 0.664, 0.4884], ["C", 0.8326, 0.9993, 0.4888], ["C", 0.6589, 0.1616, 0.4897], ["C", 0.8335, 0.5024, 0.4888], ["C", 0.9989, 0.8356, 0.4883], ["C", 0.9949, 0.3373, 0.4889], ["Si", 0.1659, 0.6661, 0.4515], ["Si", 0.3348, 0.0023, 0.4526], ["Si", 0.1664, 0.1682, 0.4543], ["Si", 0.3331, 0.4983, 0.4527], ["Si", 0.5023, 0.8349, 0.4523], ["Si", 0.5004, 0.3336, 0.4544], ["Si", 0.6665, 0.6655, 0.454], ["Si", 0.8337, 0.0004, 0.4542], ["Si", 0.6654, 0.1662, 0.4546], ["Si", 0.8321, 0.4991, 0.4542], ["Si", 0.9987, 0.834, 0.453], ["Si", 0.9979, 0.3331, 0.4543], ["C", 0.1667, 0.5, 0.442], ["C", 0.3333, 0.8333, 0.442], ["C", 0.1667, 1.0, 0.442], ["C", 0.3333, 0.3333, 0.442], ["C", 0.5, 0.6667, 0.442], ["C", 0.5, 0.1667, 0.442], ["C", 0.6667, 0.5, 0.442], ["C", 0.8333, 0.8333, 0.442], ["C", 0.6667, 1.0, 0.442], ["C", 0.8333, 0.3333, 0.442], ["C", 0.0, 0.6667, 0.442], ["C", 0.0, 0.1667, 0.442], ["Si", 0.1667, 0.5, 0.4075], ["Si", 0.3333, 0.8333, 0.4075], ["Si", 0.1667, 1.0, 0.4075], ["Si", 0.3333, 0.3333, 0.4075], ["Si", 0.5, 0.6667, 0.4075], ["Si", 0.5, 0.1667, 0.4075], ["Si", 0.6667, 0.5, 0.4075], ["Si", 0.8333, 0.8333, 0.4075], ["Si", 0.6667, 1.0, 0.4075], ["Si", 0.8333, 0.3333, 0.4075], ["Si", 0.0, 0.6667, 0.4075], ["Si", 0.0, 0.1667, 0.4075], ["C", 0.1667, 0.6667, 0.396], ["C", 0.3333, 0.0, 0.396], ["C", 0.1667, 0.1667, 0.396], ["C", 0.3333, 0.5, 0.396], ["C", 0.5, 0.8333, 0.396], ["C", 0.5, 0.3333, 0.396], ["C", 0.6667, 0.6667, 0.396], ["C", 0.8333, 0.0, 0.396], ["C", 0.6667, 0.1667, 0.396], ["C", 0.8333, 0.5, 0.396], ["C", 0.0, 0.8333, 0.396], ["C", 0.0, 0.3333, 0.396], ["Si", 0.1667, 0.6667, 0.3616], ["Si", 0.3333, 0.0, 0.3616], ["Si", 0.1667, 0.1667, 0.3616], ["Si", 0.3333, 0.5, 0.3616], ["Si", 0.5, 0.8333, 0.3616], ["Si", 0.5, 0.3333, 0.3616], ["Si", 0.6667, 0.6667, 0.3616], ["Si", 0.8333, 0.0, 0.3616], ["Si", 0.6667, 0.1667, 0.3616], ["Si", 0.8333, 0.5, 0.3616], ["Si", 0.0, 0.8333, 0.3616], ["Si", 0.0, 0.3333, 0.3616], ["C", 1.0, 0.5, 0.3503], ["C", 0.1667, 0.8333, 0.3503], ["C", 0.0, 0.0, 0.3503], ["C", 0.1667, 0.3333, 0.3503], ["C", 0.3333, 0.6667, 0.3503], ["C", 0.3333, 0.1667, 0.3503], ["C", 0.5, 0.5, 0.3503], ["C", 0.6667, 0.8333, 0.3503], ["C", 0.5, 1.0, 0.3503], ["C", 0.6667, 0.3333, 0.3503], ["C", 0.8333, 0.6667, 0.3503], ["C", 0.8333, 0.1667, 0.3503], ["Si", 1.0, 0.5, 0.3158], ["Si", 0.1667, 0.8333, 0.3158], ["Si", 0.0, 0.0, 0.3158], ["Si", 0.1667, 0.3333, 0.3158], ["Si", 0.3333, 0.6667, 0.3158], ["Si", 0.3333, 0.1667, 0.3158], ["Si", 0.5, 0.5, 0.3158], ["Si", 0.6667, 0.8333, 0.3158], ["Si", 0.5, 1.0, 0.3158], ["Si", 0.6667, 0.3333, 0.3158], ["Si", 0.8333, 0.6667, 0.3158], ["Si", 0.8333, 0.1667, 0.3158], ["C", 0.1667, 0.6667, 0.3043], ["C", 0.3333, 0.0, 0.3043], ["C", 0.1667, 0.1667, 0.3043], ["C", 0.3333, 0.5, 0.3043], ["C", 0.5, 0.8333, 0.3043], ["C", 0.5, 0.3333, 0.3043], ["C", 0.6667, 0.6667, 0.3043], ["C", 0.8333, 0.0, 0.3043], ["C", 0.6667, 0.1667, 0.3043], ["C", 0.8333, 0.5, 0.3043], ["C", 0.0, 0.8333, 0.3043], ["C", 0.0, 0.3333, 0.3043], ["H", 0.1667, 0.6667, 0.2848], ["H", 0.3333, 0.0, 0.2848], ["H", 0.1667, 0.1667, 0.2848], ["H", 0.3333, 0.5, 0.2848], ["H", 0.5, 0.8333, 0.2848], ["H", 0.5, 0.3333, 0.2848], ["H", 0.6667, 0.6667, 0.2848], ["H", 0.8333, 0.0, 0.2848], ["H", 0.6667, 0.1667, 0.2848], ["H", 0.8333, 0.5, 0.2848], ["H", 0.0, 0.8333, 0.2848], ["H", 0.0, 0.3333, 0.2848], ["Si", 0.0035, 0.5002, 0.0086], ["Si", 0.1541, 0.819, 0.9991], ["Si", 0.0034, 0.9998, 0.9989], ["Si", 0.1674, 0.3307, 0.9971], ["Si", 0.3309, 0.6612, 0.9988], ["Si", 0.3347, 0.1661, 0.9978], ["Si", 0.4996, 0.5006, 0.9989], ["Si", 0.6741, 0.8398, 0.9983], ["Si", 0.4953, 0.9956, 0.9968], ["Si", 0.6684, 0.3394, 0.998], ["Si", 0.8353, 0.6701, 0.0093], ["Si", 0.8275, 0.1689, 0.9987], ["C", 0.1697, 0.6662, 0.013], ["C", 0.3266, 0.9925, 0.0094], ["C", 0.1681, 0.167, 0.0105], ["C", 0.332, 0.497, 0.0107], ["C", 0.501, 0.8314, 0.0098], ["C", 0.5018, 0.3351, 0.0106], ["C", 0.667, 0.6683, 0.0115], ["C", 0.8367, 0.0047, 0.0107], ["C", 0.6611, 0.1677, 0.0102], ["C", 0.8351, 0.5009, 0.0124], ["C", 0.0012, 0.8353, 0.0131], ["C", 1.0, 0.3313, 0.0111], ["Si", 0.169, 0.668, 0.047], ["Si", 0.3325, 0.999, 0.0446], ["Si", 0.1676, 0.1675, 0.045], ["Si", 0.333, 0.4986, 0.0452], ["Si", 0.5006, 0.8337, 0.0448], ["Si", 0.4993, 0.3324, 0.0451], ["Si", 0.6653, 0.6674, 0.0465], ["Si", 0.8335, 0.0013, 0.0452], ["Si", 0.664, 0.1657, 0.0449], ["Si", 0.8325, 0.4988, 0.0476], ["Si", 0.0017, 0.8357, 0.0471], ["Si", 0.0006, 0.3317, 0.0463], ["C", 0.1667, 0.5, 0.0572], ["C", 0.3333, 0.8333, 0.0572], ["C", 0.1667, 1.0, 0.0572], ["C", 0.3333, 0.3333, 0.0572], ["C", 0.5, 0.6667, 0.0572], ["C", 0.5, 0.1667, 0.0572], ["C", 0.6667, 0.5, 0.0572], ["C", 0.8333, 0.8333, 0.0572], ["C", 0.6667, 1.0, 0.0572], ["C", 0.8333, 0.3333, 0.0572], ["C", 0.0, 0.6667, 0.0572], ["C", 0.0, 0.1667, 0.0572], ["Si", 0.1667, 0.5, 0.0917], ["Si", 0.3333, 0.8333, 0.0917], ["Si", 0.1667, 1.0, 0.0917], ["Si", 0.3333, 0.3333, 0.0917], ["Si", 0.5, 0.6667, 0.0917], ["Si", 0.5, 0.1667, 0.0917], ["Si", 0.6667, 0.5, 0.0917], ["Si", 0.8333, 0.8333, 0.0917], ["Si", 0.6667, 1.0, 0.0917], ["Si", 0.8333, 0.3333, 0.0917], ["Si", 0.0, 0.6667, 0.0917], ["Si", 0.0, 0.1667, 0.0917], ["C", 0.1667, 0.6667, 0.1032], ["C", 0.3333, 0.0, 0.1032], ["C", 0.1667, 0.1667, 0.1032], ["C", 0.3333, 0.5, 0.1032], ["C", 0.5, 0.8333, 0.1032], ["C", 0.5, 0.3333, 0.1032], ["C", 0.6667, 0.6667, 0.1032], ["C", 0.8333, 0.0, 0.1032], ["C", 0.6667, 0.1667, 0.1032], ["C", 0.8333, 0.5, 0.1032], ["C", 0.0, 0.8333, 0.1032], ["C", 0.0, 0.3333, 0.1032], ["Si", 0.1667, 0.6667, 0.1376], ["Si", 0.3333, 0.0, 0.1376], ["Si", 0.1667, 0.1667, 0.1376], ["Si", 0.3333, 0.5, 0.1376], ["Si", 0.5, 0.8333, 0.1376], ["Si", 0.5, 0.3333, 0.1376], ["Si", 0.6667, 0.6667, 0.1376], ["Si", 0.8333, 0.0, 0.1376], ["Si", 0.6667, 0.1667, 0.1376], ["Si", 0.8333, 0.5, 0.1376], ["Si", 0.0, 0.8333, 0.1376], ["Si", 0.0, 0.3333, 0.1376], ["C", 1.0, 0.5, 0.149], ["C", 0.1667, 0.8333, 0.149], ["C", 0.0, 0.0, 0.149], ["C", 0.1667, 0.3333, 0.149], ["C", 0.3333, 0.6667, 0.149], ["C", 0.3333, 0.1667, 0.149], ["C", 0.5, 0.5, 0.149], ["C", 0.6667, 0.8333, 0.149], ["C", 0.5, 1.0, 0.149], ["C", 0.6667, 0.3333, 0.149], ["C", 0.8333, 0.6667, 0.149], ["C", 0.8333, 0.1667, 0.149], ["Si", 1.0, 0.5, 0.1835], ["Si", 0.1667, 0.8333, 0.1835], ["Si", 0.0, 0.0, 0.1835], ["Si", 0.1667, 0.3333, 0.1835], ["Si", 0.3333, 0.6667, 0.1835], ["Si", 0.3333, 0.1667, 0.1835], ["Si", 0.5, 0.5, 0.1835], ["Si", 0.6667, 0.8333, 0.1835], ["Si", 0.5, 1.0, 0.1835], ["Si", 0.6667, 0.3333, 0.1835], ["Si", 0.8333, 0.6667, 0.1835], ["Si", 0.8333, 0.1667, 0.1835], ["C", 0.1667, 0.6667, 0.195], ["C", 0.3333, 0.0, 0.195], ["C", 0.1667, 0.1667, 0.195], ["C", 0.3333, 0.5, 0.195], ["C", 0.5, 0.8333, 0.195], ["C", 0.5, 0.3333, 0.195], ["C", 0.6667, 0.6667, 0.195], ["C", 0.8333, 0.0, 0.195], ["C", 0.6667, 0.1667, 0.195], ["C", 0.8333, 0.5, 0.195], ["C", 0.0, 0.8333, 0.195], ["C", 0.0, 0.3333, 0.195], ["H", 0.1667, 0.6667, 0.2145], ["H", 0.3333, 0.0, 0.2145], ["H", 0.1667, 0.1667, 0.2145], ["H", 0.3333, 0.5, 0.2145], ["H", 0.5, 0.8333, 0.2145], ["H", 0.5, 0.3333, 0.2145], ["H", 0.6667, 0.6667, 0.2145], ["H", 0.8333, 0.0, 0.2145], ["H", 0.6667, 0.1667, 0.2145], ["H", 0.8333, 0.5, 0.2145], ["H", 0.0, 0.8333, 0.2145], ["H", 0.0, 0.3333, 0.2145], ["Ba", 0.6621, 0.5377, 0.562], ["Ba", 0.8263, 0.0841, 0.6805], ["O", 0.196, 0.8866, 0.7875], ["O", 0.704, 0.2271, 0.8619], ["O", 0.5172, 0.5243, 0.9699], ["Ba", 0.9844, 0.4971, 0.6719], ["O", 0.5594, 0.992, 0.6968], ["O", 0.8125, 0.8552, 0.6993], ["Ba", 0.2037, 0.5764, 0.8275], ["Ba", 0.0912, 0.8429, 0.5524], ["O", 0.0676, 0.7807, 0.6447], ["Ba", 0.4066, 0.5181, 0.6188], ["Ba", 0.1289, 0.6528, 0.6105], ["O", 0.7882, 0.2639, 0.6514], ["O", 0.638, 0.8144, 0.5289], ["O", 0.8269, 0.1893, 0.97], ["Ba", 0.9348, 0.1, 0.9396], ["O", 0.8236, 0.1596, 0.5305], ["Ba", 0.2706, 0.8412, 0.8787], ["Ba", 0.2597, 0.9233, 0.7422], ["Ba", 0.2363, 0.3066, 0.6783], ["Ba", 0.3878, 0.667, 0.5511], ["O", 0.7027, 0.3868, 0.9695], ["O", 0.4972, 0.8362, 0.8949], ["Ba", 0.4978, 0.2544, 0.8683], ["Ba", 0.0582, 0.8937, 0.6858], ["O", 0.056, 0.1044, 0.6499], ["Ba", 0.6109, 0.6336, 0.6807], ["O", 0.6769, 0.3441, 0.5314], ["O", 0.413, 0.1729, 0.9098], ["Ba", 0.2018, 0.9518, 0.9386], ["O", 0.2616, 0.0407, 0.8511], ["O", 0.0104, 0.9748, 0.9703], ["O", 0.5754, 0.727, 0.5863], ["Ba", 0.2495, 0.0645, 0.6189], ["O", 0.846, 0.6872, 0.53], ["Ba", 0.8695, 0.7983, 0.6203], ["Ba", 0.5662, 0.9234, 0.6128], ["Ba", 0.3571, 0.7742, 0.6748], ["O", 0.1553, 0.326, 0.9678], ["O", 0.6956, 0.8398, 0.9691], ["Ba", 0.4322, 0.9685, 0.8031], ["O", 0.8874, 0.9246, 0.8556], ["O", 0.5069, 0.3825, 0.6541], ["O", 0.4609, 0.9101, 0.7605], ["Ba", 0.4738, 0.6223, 0.875], ["O", 0.8645, 0.5843, 0.597], ["O", 0.1767, 0.4382, 0.5878], ["O", 0.0213, 0.9677, 0.9096], ["O", 0.3305, 0.1407, 0.5301], ["Ba", 0.6383, 0.1965, 0.9361], ["Ba", 0.0427, 0.5068, 0.948], ["O", 0.2136, 0.4414, 0.8647], ["O", 0.346, 0.1746, 0.9687], ["Ba", 0.9437, 0.3731, 0.559], ["O", 0.0326, 0.3371, 0.7002], ["O", 0.0653, 0.6687, 0.8487], ["O", 0.0987, 0.7604, 0.9719], ["O", 0.4739, 0.4952, 0.5299], ["O", 0.9052, 0.2989, 0.9184], ["Ba", 0.8824, 0.7401, 0.8881], ["Ba", 0.7734, 0.6606, 0.9509], ["O", 0.5633, 0.7557, 0.6471], ["O", 0.4484, 0.288, 0.5908], ["Ba", 0.545, 0.2164, 0.6889], ["Ba", 0.808, 0.968, 0.561], ["Ba", 0.5243, 0.126, 0.5608], ["O", 0.3008, 0.6458, 0.97], ["O", 0.4069, 0.6257, 0.7066], ["Ba", 0.1111, 0.1334, 0.8729], ["Ba", 0.9877, 0.251, 0.6208], ["O", 0.4415, 0.9336, 0.5284], ["Ba", 0.0446, 0.8575, 0.8241], ["O", 0.429, 0.792, 0.8376], ["O", 0.0423, 0.5692, 0.5283], ["Ba", 0.373, 0.3555, 0.9369], ["Ba", 0.4937, 0.7778, 0.9403], ["O", 0.1808, 0.5055, 0.6458], ["O", 0.4927, 0.9878, 0.9673], ["Ba", 0.6764, 0.9846, 0.8603], ["O", 0.1616, 0.3666, 0.5297], ["O", 0.0392, 0.9803, 0.5887], ["Ba", 0.9595, 0.4246, 0.8794], ["O", 0.0601, 0.6722, 0.9111], ["O", 0.6181, 0.5974, 0.9129], ["Ba", 0.6706, 0.3523, 0.6201], ["Ba", 0.5987, 0.8577, 0.7307], ["Ba", 0.2293, 0.2461, 0.5616], ["O", 0.7556, 0.1518, 0.5902], ["O", 0.294, 0.1157, 0.6997], ["O", 0.0122, 0.0057, 0.5305], ["O", 0.3315, 0.899, 0.5949], ["Ba", 0.1757, 0.5256, 0.7298], ["O", 0.1445, 0.7091, 0.7087]]}, "structure_after_r2scan": {"lattice_angstrom": [[9.228, 5.328, 0.0], [-9.228, 5.328, 0.0], [0.0, 0.0, 54.89]], "sites_fractional": [["Si", 0.0029, 0.5091, 0.5004], ["Si", 0.168, 0.836, 0.4909], ["Si", 0.0045, 0.006, 0.5008], ["Si", 0.1615, 0.3369, 0.501], ["Si", 0.3357, 0.6675, 0.4909], ["Si", 0.335, 0.1659, 0.5008], ["Si", 0.4989, 0.4977, 0.501], ["Si", 0.6655, 0.8291, 0.5001], ["Si", 0.488, 0.986, 0.5005], ["Si", 0.6681, 0.3339, 0.5017], ["Si", 0.8325, 0.6672, 0.5008], ["Si", 0.8279, 0.1632, 0.5016], ["C", 0.1685, 0.6684, 0.486], ["C", 0.3339, 0.0016, 0.4868], ["C", 0.1693, 0.1717, 0.489], ["C", 0.3319, 0.4985, 0.4879], ["C", 0.5025, 0.833, 0.4865], ["C", 0.5008, 0.3329, 0.489], ["C", 0.6657, 0.664, 0.4884], ["C", 0.8338, 0.9991, 0.489], ["C", 0.6594, 0.1605, 0.4898], ["C", 0.834, 0.5018, 0.4887], ["C", 0.9997, 0.8348, 0.4881], ["C", 0.9954, 0.3352, 0.4891], ["Si", 0.166, 0.6658, 0.4514], ["Si", 0.3346, 0.002, 0.4525], ["Si", 0.1667, 0.1681, 0.4544], ["Si", 0.3335, 0.4987, 0.4529], ["Si", 0.5021, 0.8344, 0.4524], ["Si", 0.5007, 0.3337, 0.4544], ["Si", 0.6666, 0.6652, 0.4541], ["Si", 0.8339, 0.0003, 0.4544], ["Si", 0.6653, 0.1657, 0.4547], ["Si", 0.8321, 0.4989, 0.4543], ["Si", 0.999, 0.8339, 0.4529], ["Si", 0.9976, 0.3326, 0.4545], ["C", 0.1667, 0.5, 0.442], ["C", 0.3333, 0.8333, 0.442], ["C", 0.1667, 1.0, 0.442], ["C", 0.3333, 0.3333, 0.442], ["C", 0.5, 0.6667, 0.442], ["C", 0.5, 0.1667, 0.442], ["C", 0.6667, 0.5, 0.442], ["C", 0.8333, 0.8333, 0.442], ["C", 0.6667, 1.0, 0.442], ["C", 0.8333, 0.3333, 0.442], ["C", 0.0, 0.6667, 0.442], ["C", 0.0, 0.1667, 0.442], ["Si", 0.1667, 0.5, 0.4075], ["Si", 0.3333, 0.8333, 0.4075], ["Si", 0.1667, 1.0, 0.4075], ["Si", 0.3333, 0.3333, 0.4075], ["Si", 0.5, 0.6667, 0.4075], ["Si", 0.5, 0.1667, 0.4075], ["Si", 0.6667, 0.5, 0.4075], ["Si", 0.8333, 0.8333, 0.4075], ["Si", 0.6667, 1.0, 0.4075], ["Si", 0.8333, 0.3333, 0.4075], ["Si", 0.0, 0.6667, 0.4075], ["Si", 0.0, 0.1667, 0.4075], ["C", 0.1667, 0.6667, 0.396], ["C", 0.3333, 0.0, 0.396], ["C", 0.1667, 0.1667, 0.396], ["C", 0.3333, 0.5, 0.396], ["C", 0.5, 0.8333, 0.396], ["C", 0.5, 0.3333, 0.396], ["C", 0.6667, 0.6667, 0.396], ["C", 0.8333, 0.0, 0.396], ["C", 0.6667, 0.1667, 0.396], ["C", 0.8333, 0.5, 0.396], ["C", 0.0, 0.8333, 0.396], ["C", 0.0, 0.3333, 0.396], ["Si", 0.1667, 0.6667, 0.3616], ["Si", 0.3333, 0.0, 0.3616], ["Si", 0.1667, 0.1667, 0.3616], ["Si", 0.3333, 0.5, 0.3616], ["Si", 0.5, 0.8333, 0.3616], ["Si", 0.5, 0.3333, 0.3616], ["Si", 0.6667, 0.6667, 0.3616], ["Si", 0.8333, 0.0, 0.3616], ["Si", 0.6667, 0.1667, 0.3616], ["Si", 0.8333, 0.5, 0.3616], ["Si", 0.0, 0.8333, 0.3616], ["Si", 0.0, 0.3333, 0.3616], ["C", 1.0, 0.5, 0.3503], ["C", 0.1667, 0.8333, 0.3503], ["C", 0.0, 0.0, 0.3503], ["C", 0.1667, 0.3333, 0.3503], ["C", 0.3333, 0.6667, 0.3503], ["C", 0.3333, 0.1667, 0.3503], ["C", 0.5, 0.5, 0.3503], ["C", 0.6667, 0.8333, 0.3503], ["C", 0.5, 1.0, 0.3503], ["C", 0.6667, 0.3333, 0.3503], ["C", 0.8333, 0.6667, 0.3503], ["C", 0.8333, 0.1667, 0.3503], ["Si", 1.0, 0.5, 0.3158], ["Si", 0.1667, 0.8333, 0.3158], ["Si", 0.0, 0.0, 0.3158], ["Si", 0.1667, 0.3333, 0.3158], ["Si", 0.3333, 0.6667, 0.3158], ["Si", 0.3333, 0.1667, 0.3158], ["Si", 0.5, 0.5, 0.3158], ["Si", 0.6667, 0.8333, 0.3158], ["Si", 0.5, 1.0, 0.3158], ["Si", 0.6667, 0.3333, 0.3158], ["Si", 0.8333, 0.6667, 0.3158], ["Si", 0.8333, 0.1667, 0.3158], ["C", 0.1667, 0.6667, 0.3043], ["C", 0.3333, 0.0, 0.3043], ["C", 0.1667, 0.1667, 0.3043], ["C", 0.3333, 0.5, 0.3043], ["C", 0.5, 0.8333, 0.3043], ["C", 0.5, 0.3333, 0.3043], ["C", 0.6667, 0.6667, 0.3043], ["C", 0.8333, 0.0, 0.3043], ["C", 0.6667, 0.1667, 0.3043], ["C", 0.8333, 0.5, 0.3043], ["C", 0.0, 0.8333, 0.3043], ["C", 0.0, 0.3333, 0.3043], ["H", 0.1667, 0.6667, 0.2848], ["H", 0.3333, 0.0, 0.2848], ["H", 0.1667, 0.1667, 0.2848], ["H", 0.3333, 0.5, 0.2848], ["H", 0.5, 0.8333, 0.2848], ["H", 0.5, 0.3333, 0.2848], ["H", 0.6667, 0.6667, 0.2848], ["H", 0.8333, 0.0, 0.2848], ["H", 0.6667, 0.1667, 0.2848], ["H", 0.8333, 0.5, 0.2848], ["H", 0.0, 0.8333, 0.2848], ["H", 0.0, 0.3333, 0.2848], ["Si", 0.0033, 0.5003, 0.0086], ["Si", 0.1514, 0.8156, 0.9997], ["Si", 0.0036, 0.9987, 0.9988], ["Si", 0.167, 0.3288, 0.9978], ["Si", 0.3275, 0.6581, 0.999], ["Si", 0.3339, 0.1631, 0.998], ["Si", 0.498, 0.498, 0.9985], ["Si", 0.6734, 0.8365, 0.9981], ["Si", 0.4942, 0.9921, 0.997], ["Si", 0.667, 0.3358, 0.9978], ["Si", 0.8354, 0.6691, 0.0079], ["Si", 0.8284, 0.1682, 0.9984], ["C", 0.1692, 0.6649, 0.0135], ["C", 0.3261, 0.9903, 0.0094], ["C", 0.1682, 0.1652, 0.0107], ["C", 0.3317, 0.4955, 0.0108], ["C", 0.4999, 0.8285, 0.0096], ["C", 0.5009, 0.3329, 0.0103], ["C", 0.666, 0.6656, 0.0111], ["C", 0.8362, 0.0032, 0.0103], ["C", 0.6609, 0.1649, 0.0099], ["C", 0.8334, 0.499, 0.0123], ["C", 0.9997, 0.8343, 0.0132], ["C", 0.9995, 0.331, 0.0111], ["Si", 0.169, 0.6676, 0.0471], ["Si", 0.3321, 0.9982, 0.0445], ["Si", 0.1675, 0.167, 0.0449], ["Si", 0.3331, 0.4983, 0.0451], ["Si", 0.5005, 0.833, 0.0446], ["Si", 0.4991, 0.332, 0.0449], ["Si", 0.6657, 0.667, 0.0462], ["Si", 0.8334, 0.001, 0.0449], ["Si", 0.6638, 0.1652, 0.0447], ["Si", 0.8321, 0.4988, 0.0474], ["Si", 0.0009, 0.8353, 0.047], ["Si", 0.0007, 0.332, 0.0462], ["C", 0.1667, 0.5, 0.0572], ["C", 0.3333, 0.8333, 0.0572], ["C", 0.1667, 1.0, 0.0572], ["C", 0.3333, 0.3333, 0.0572], ["C", 0.5, 0.6667, 0.0572], ["C", 0.5, 0.1667, 0.0572], ["C", 0.6667, 0.5, 0.0572], ["C", 0.8333, 0.8333, 0.0572], ["C", 0.6667, 1.0, 0.0572], ["C", 0.8333, 0.3333, 0.0572], ["C", 0.0, 0.6667, 0.0572], ["C", 0.0, 0.1667, 0.0572], ["Si", 0.1667, 0.5, 0.0917], ["Si", 0.3333, 0.8333, 0.0917], ["Si", 0.1667, 1.0, 0.0917], ["Si", 0.3333, 0.3333, 0.0917], ["Si", 0.5, 0.6667, 0.0917], ["Si", 0.5, 0.1667, 0.0917], ["Si", 0.6667, 0.5, 0.0917], ["Si", 0.8333, 0.8333, 0.0917], ["Si", 0.6667, 1.0, 0.0917], ["Si", 0.8333, 0.3333, 0.0917], ["Si", 0.0, 0.6667, 0.0917], ["Si", 0.0, 0.1667, 0.0917], ["C", 0.1667, 0.6667, 0.1032], ["C", 0.3333, 0.0, 0.1032], ["C", 0.1667, 0.1667, 0.1032], ["C", 0.3333, 0.5, 0.1032], ["C", 0.5, 0.8333, 0.1032], ["C", 0.5, 0.3333, 0.1032], ["C", 0.6667, 0.6667, 0.1032], ["C", 0.8333, 0.0, 0.1032], ["C", 0.6667, 0.1667, 0.1032], ["C", 0.8333, 0.5, 0.1032], ["C", 0.0, 0.8333, 0.1032], ["C", 0.0, 0.3333, 0.1032], ["Si", 0.1667, 0.6667, 0.1376], ["Si", 0.3333, 0.0, 0.1376], ["Si", 0.1667, 0.1667, 0.1376], ["Si", 0.3333, 0.5, 0.1376], ["Si", 0.5, 0.8333, 0.1376], ["Si", 0.5, 0.3333, 0.1376], ["Si", 0.6667, 0.6667, 0.1376], ["Si", 0.8333, 0.0, 0.1376], ["Si", 0.6667, 0.1667, 0.1376], ["Si", 0.8333, 0.5, 0.1376], ["Si", 0.0, 0.8333, 0.1376], ["Si", 0.0, 0.3333, 0.1376], ["C", 1.0, 0.5, 0.149], ["C", 0.1667, 0.8333, 0.149], ["C", 0.0, 0.0, 0.149], ["C", 0.1667, 0.3333, 0.149], ["C", 0.3333, 0.6667, 0.149], ["C", 0.3333, 0.1667, 0.149], ["C", 0.5, 0.5, 0.149], ["C", 0.6667, 0.8333, 0.149], ["C", 0.5, 1.0, 0.149], ["C", 0.6667, 0.3333, 0.149], ["C", 0.8333, 0.6667, 0.149], ["C", 0.8333, 0.1667, 0.149], ["Si", 1.0, 0.5, 0.1835], ["Si", 0.1667, 0.8333, 0.1835], ["Si", 0.0, 0.0, 0.1835], ["Si", 0.1667, 0.3333, 0.1835], ["Si", 0.3333, 0.6667, 0.1835], ["Si", 0.3333, 0.1667, 0.1835], ["Si", 0.5, 0.5, 0.1835], ["Si", 0.6667, 0.8333, 0.1835], ["Si", 0.5, 1.0, 0.1835], ["Si", 0.6667, 0.3333, 0.1835], ["Si", 0.8333, 0.6667, 0.1835], ["Si", 0.8333, 0.1667, 0.1835], ["C", 0.1667, 0.6667, 0.195], ["C", 0.3333, 0.0, 0.195], ["C", 0.1667, 0.1667, 0.195], ["C", 0.3333, 0.5, 0.195], ["C", 0.5, 0.8333, 0.195], ["C", 0.5, 0.3333, 0.195], ["C", 0.6667, 0.6667, 0.195], ["C", 0.8333, 0.0, 0.195], ["C", 0.6667, 0.1667, 0.195], ["C", 0.8333, 0.5, 0.195], ["C", 0.0, 0.8333, 0.195], ["C", 0.0, 0.3333, 0.195], ["H", 0.1667, 0.6667, 0.2145], ["H", 0.3333, 0.0, 0.2145], ["H", 0.1667, 0.1667, 0.2145], ["H", 0.3333, 0.5, 0.2145], ["H", 0.5, 0.8333, 0.2145], ["H", 0.5, 0.3333, 0.2145], ["H", 0.6667, 0.6667, 0.2145], ["H", 0.8333, 0.0, 0.2145], ["H", 0.6667, 0.1667, 0.2145], ["H", 0.8333, 0.5, 0.2145], ["H", 0.0, 0.8333, 0.2145], ["H", 0.0, 0.3333, 0.2145], ["Ba", 0.6752, 0.5318, 0.5622], ["Ba", 0.8694, 0.0601, 0.6804], ["O", 0.2395, 0.8694, 0.7933], ["O", 0.7177, 0.2797, 0.8631], ["O", 0.5102, 0.5169, 0.9693], ["Ba", 0.021, 0.4765, 0.6735], ["O", 0.6043, 0.9668, 0.6967], ["O", 0.8509, 0.8348, 0.7018], ["Ba", 0.1949, 0.6431, 0.8281], ["Ba", 0.0993, 0.8381, 0.5509], ["O", 0.0464, 0.718, 0.6485], ["Ba", 0.4356, 0.5078, 0.6181], ["Ba", 0.1535, 0.643, 0.6119], ["O", 0.8234, 0.2471, 0.6519], ["O", 0.64, 0.8164, 0.5289], ["O", 0.8336, 0.1933, 0.9696], ["Ba", 0.904, 0.0637, 0.9392], ["O", 0.8212, 0.1563, 0.531], ["Ba", 0.3076, 0.9237, 0.8791], ["Ba", 0.2964, 0.8932, 0.7445], ["Ba", 0.2786, 0.2766, 0.6787], ["Ba", 0.3967, 0.6595, 0.5516], ["O", 0.7013, 0.3785, 0.969], ["O", 0.5157, 0.8926, 0.9005], ["Ba", 0.5251, 0.3243, 0.8721], ["Ba", 0.0928, 0.8636, 0.688], ["O", 0.087, 0.0817, 0.6491], ["Ba", 0.6632, 0.6112, 0.6795], ["O", 0.6792, 0.3423, 0.5312], ["O", 0.427, 0.1813, 0.9093], ["Ba", 0.1936, 0.9346, 0.9404], ["O", 0.2906, 0.115, 0.8521], ["O", 0.0142, 0.9763, 0.9702], ["O", 0.587, 0.7173, 0.5855], ["Ba", 0.2851, 0.0691, 0.6175], ["O", 0.8489, 0.6896, 0.5299], ["Ba", 0.9006, 0.7904, 0.6213], ["Ba", 0.5978, 0.9134, 0.6143], ["Ba", 0.4007, 0.7443, 0.6763], ["O", 0.1532, 0.3217, 0.9685], ["O", 0.6951, 0.8348, 0.9689], ["Ba", 0.4896, 0.9879, 0.8037], ["O", 0.9159, 0.9892, 0.8557], ["O", 0.534, 0.349, 0.6553], ["O", 0.5053, 0.8995, 0.7613], ["Ba", 0.4718, 0.6733, 0.8747], ["O", 0.8895, 0.5695, 0.5945], ["O", 0.1956, 0.4354, 0.5879], ["O", 0.0522, 0.9973, 0.9094], ["O", 0.3391, 0.1399, 0.5296], ["Ba", 0.625, 0.1756, 0.9356], ["Ba", 0.0212, 0.4692, 0.9503], ["O", 0.2182, 0.4969, 0.865], ["O", 0.3451, 0.1665, 0.9687], ["Ba", 0.9588, 0.3717, 0.5596], ["O", 0.0766, 0.3109, 0.7008], ["O", 0.0745, 0.7431, 0.8526], ["O", 0.0884, 0.7488, 0.973], ["O", 0.4805, 0.4932, 0.5302], ["O", 0.925, 0.2804, 0.9145], ["Ba", 0.8967, 0.7753, 0.8855], ["Ba", 0.7692, 0.6385, 0.9474], ["O", 0.6226, 0.7397, 0.646], ["O", 0.469, 0.2863, 0.5912], ["Ba", 0.583, 0.1869, 0.6887], ["Ba", 0.8199, 0.9609, 0.5602], ["Ba", 0.5449, 0.123, 0.5598], ["O", 0.2898, 0.6389, 0.9704], ["O", 0.4556, 0.5978, 0.7061], ["Ba", 0.1244, 0.1896, 0.8766], ["Ba", 0.0185, 0.2403, 0.6211], ["O", 0.4372, 0.9293, 0.5282], ["Ba", 0.093, 0.9426, 0.825], ["O", 0.4434, 0.8423, 0.8422], ["O", 0.0432, 0.5651, 0.5283], ["Ba", 0.3517, 0.3367, 0.9382], ["Ba", 0.4878, 0.7585, 0.9413], ["O", 0.2208, 0.4984, 0.6457], ["O", 0.4899, 0.9802, 0.9675], ["Ba", 0.7096, 0.0489, 0.8675], ["O", 0.1642, 0.3609, 0.5299], ["O", 0.0649, 0.975, 0.5877], ["Ba", 0.9721, 0.4679, 0.8826], ["O", 0.9991, 0.6531, 0.9162], ["O", 0.6198, 0.614, 0.9095], ["Ba", 0.7059, 0.3391, 0.6203], ["Ba", 0.6429, 0.8365, 0.7313], ["Ba", 0.2428, 0.2432, 0.5607], ["O", 0.7759, 0.1463, 0.5912], ["O", 0.3319, 0.0863, 0.7008], ["O", 0.0198, 0.0058, 0.5301], ["O", 0.3633, 0.8951, 0.5993], ["Ba", 0.2238, 0.4932, 0.73], ["O", 0.1914, 0.683, 0.7105]]}, "definitions": "The barrier for holes is the channel's valence edge less the insulator's, and that for electrons is the insulator's conduction edge less the channel's. By our own rule, the glass's valence edge passes over one filled level for every 20 anions, which in oxides usually puts it 0.2 to 0.7 eV under the highest, and with nitrogen can put it further. Its conduction edge passes over up to as many empty levels that are spread over fewer than ten atoms.", "run_times": ["r²SCAN and HSE06 on the channel's crystal (8 atoms): 8 s on 16 vCPUs (Intel Xeon).", "melt, quench and vibrations of the glass with PET-MAD, 6 runs (88 atoms): 935 to 1,506 s each on 4 vCPUs (AMD EPYC).", "r²SCAN relaxation of the glass in the DFT code, 6 runs (88 atoms): 201 to 2,735 s each on 16 vCPUs (AMD EPYC, Intel Xeon).", "levels of the glass in the DFT code, once with HSE06 and twice with dielectric-dependent PBE0, 6 runs (88 atoms): 299 to 526 s each on 16 vCPUs (AMD EPYC, Intel Xeon).", "melt and quench of the insulator on the channel with PET-MAD, 10 runs (262 atoms): 591 to 2,908 s each on 16 vCPUs (AMD EPYC, Intel Xeon).", "r²SCAN relaxation of the stack in the DFT code, 10 runs (358 atoms): 234 to 407 s each on 16 vCPUs (AMD EPYC, Intel Xeon)."]}